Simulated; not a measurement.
{"formula": "SrFeSbO5", "space_group": "C2/c", "property": "band gap and magnetic moments under pressure", "method": {"name": "r²SCAN+U (U = 2.5 eV on Fe), from cells of slightly less and more volume with the shape and atoms relaxed, at 0 K", "program": "dft", "known_error": "In our tests of r²SCAN on nine mostly stiff crystals without moments, the gap's dE/d ln V was on average 1.0 eV from the measured one and its dE/dP 7 meV per GPa, though a soft crystal's error per GPa can be many times that, and those tests say nothing of a magnet's slopes."}, "notes": ["The slopes leave out spin–orbit coupling, which can change them.", "The remaining notes are on the crystal's structure and ground state.", "In our tests on oxides, the gap in r²SCAN with a U missed measured ones by 0.5 eV on average, and was about as often too wide as too narrow.", "r²SCAN+U can choose the wrong magnetic order, or give one to a crystal that really has none."], "caution": "Some of these results are doubtful; see the notes after them.", "structure": {"cell": {"a": 6.887, "b": 9.395, "c": 7.4, "beta": 113.45}, "sites": [["Sr", "4e", 0, 0.3328, 0.25], ["Fe", "4e", 0, 0.6869, 0.25], ["Sb", "4a", 0, 0, 0], ["O", "4e", 0, 0.0696, 0.25], ["O", "8f", 0.0979, 0.1963, 0.5974], ["O", "8f", 0.1994, 0.4416, 0.9185]], "relaxed_in": "r²SCAN+U (U = 2.5 eV on Fe)", "starting_structure": "a calculated one from the Alexandria database"}, "values": {"gap_slope_with_pressure_meV_per_GPa": null, "gap_slope_with_log_volume_eV": null, "least_direct_gap_slope_with_log_volume_eV": null, "log_moment_slope_with_log_volume": 0.01, "hydrostatic_bulk_modulus_GPa": 96.1}, "ground_state": {"method": "r²SCAN+U", "program": "dft", "energy_above_hull_meV_per_atom": 18, "band_gap_eV": 2.93, "band_gap_with_spin_orbit_eV": 2.93, "magnetic_order": "antiferromagnetic"}, "notes_on_the_results": {"notes": ["With 2% less and more volume (steps of 0.02 in ln V), and the shape and atoms relaxed, in the same magnetic order, the pressure changes by +1.97 and −1.87 GPa, which is a bulk modulus of 96.1 GPa. Each 1% of volume changes a by 0.70%, b by 0.16% and c by 0.43%, and the angles too.", "The r²SCAN+U gap changes by +47 meV when squeezed and by −60 meV when stretched. Those make no single slope. The squeezed side alone gives a dE/d ln V of −2.37 eV and the stretched side −2.98, and neither counts as a result.", "The least direct gap changes by +47 meV when squeezed and by −60 meV when stretched. Those make no single slope. The squeezed side alone gives a dE/d ln V of −2.37 eV and the stretched side −2.98, and neither counts as a result.", "The integral of the spin density's size, which is 0.62 μB per atom, changes by −0.02% when squeezed and by +0.02% when stretched, so d ln m/d ln V is 0.01.", "In this method a strain lowers the structure's energy, so it is mechanically unstable, and these results are for it with its symmetry kept."]}, "run_times": {"this_property": ["r²SCAN+U relaxation in a fixed cell, 7 runs (32 atoms, 90 k-points, spin-polarised): from 48 s (3 steps) to 1.8 min (5 steps) on 16 vCPUs (AMD EPYC), summing to 9.4 min.", "r²SCAN+U single point with band energies, 3 runs (32 atoms, 90 k-points, spin-polarised): from 31 s (bands at 34 k-points) to 50 s (bands at 38 k-points) on 16 vCPUs (AMD EPYC), summing to 2.2 min.", "Together these used 3.1 vCPU-hours."]}}